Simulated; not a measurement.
{"fragment": "CH", "formula": "CH", "covered_by": "N*, 15 in the cell, or 10.7 a nm²", "face": "Al₃Ti(110)", "about": "Part of a network of reactions for the thermal atomic layer deposition of Al3Ti on itself. The slab was cut from the crystal at rev-vdW-DF2's lattice (a = 3.833, c = 8.610 Å), and is 8.1 Å thick, with its lowest 57% of atoms held and Al outermost. In rev-vdW-DF2 it had the lowest surface energy of 23 endings of 9 low-index faces that aren't polar, each in its smallest cell, at chemical potentials midway between those of the film's equilibria with its two neighbouring solids. In rev-vdW-DF2's tests of this slab with Cl, CO and an adatom, a finer k-mesh than the energies' moved an energy of adsorption by up to 0.03 eV (1.9%), a wider cell (where the site was the same) by 0.007 eV (0.5%), and more held layers by 0.07 eV (4.5%), where the percentages are of those energies' mean size.", "method": "Plane-wave PAW DFT in our DFT code. rev-vdW-DF2 made the structures and vibrations, from starts that learned potentials proposed, and r²SCAN+rVV10, optB88-vdW and RPBE are single points on those structures. optB88-vdW is close kin to rev-vdW-DF2, so their agreement shows little. RPBE has no dispersion, so it binds large fragments too weakly, to the slab and to each other. A star marks what is adsorbed. Energies are electronic, with no zero-point energy unless they say so. PET-MAD ran with D3 dispersion. The slab is Al66Ti18, with its lowest 48 atoms held, in a cell of 1.40 nm² by 22.5 Å, with a dipole correction. Its k-mesh is 2×2 shifted for structures and 3×3 shifted for energies, which are extrapolated from a Gaussian smearing of 0.2 eV. Each energy had a search for lower electronic states. rev-vdW-DF2's also tested for a magnet, and the other methods have spin only where it found one. In a bond or a structure the slab's atoms are marked (s) and the layer's (l), and z is from the slab's highest atom under the layer alone. Atoms count as bonded within 1.22 times the sum of their covalent radii plus 0.1 Å, and hollows of different stacking aren't told apart. Wavenumbers are with the slab held still, so by the reduced mass the stretch of a bond to one of its atoms is too low, by up to about half where that atom is much the lighter. The layer is held still too, so the stretch of a heavy atom's bond to one of its light atoms can be several times too low. The layer's copies are spectators, and whatever the equation names is added to them. Every structure has that same count, which stay whole on the slab but are arranged anew, and its energy is taken against the layer alone, as its own search arranged it, which needn't be the lowest way. What is added can squeeze the spectators into the rest of a small cell, which can cost more than on a wide face at this coverage. Only a metal atom that is added, bare or in a complex, may bond to spectators, and not if one of its ligands is their like. Any other bond to one counts as another species, and so as another step. Whether such a layer would form, or last at a process's temperature, isn't tested here.", "the_layer_alone_in_rev-vdW-DF2": {"copies_by_their_bonds": {"N to 3 Al and 1 Ti": 15}, "copies_under_a_slab_atom": 9, "it_rebuilds_the_face": "It moves atoms of the slab by up to about 1.0 Å."}, "known_errors": ["Against 9 binding energies of H, O and small molecules on Ru, Rh and Ir, derived from measurements, the mean absolute error was 0.33 eV (29% of the mean size) in rev-vdW-DF2, 0.49 (43%) in r²SCAN+rVV10, 0.33 (29%) in optB88-vdW and 0.29 (25%) in RPBE. In rev-vdW-DF2, all of them were too strong. RPBE's error is mostly that of NH₃ and two alkanes, which it binds too weakly or not at all. In rev-vdW-DF2, 7 differences between them of over 0.2 eV (0.61 on average) were 25% off, and 100% had the right sign. So rev-vdW-DF2 missed our pass mark (0.2 eV and 25%, with differences under 50% off and 85% right in sign). Trends between faces are barely tested. No measured case had a halogen, a precursor or a large ligand, or was on Mo or a compound.", "That check is of clean faces. Among spectators only two values were checked, water's binding among O on Ru and CO's barrier to burning among O on Rh (with 0.44 of a layer, against the measured 0.5), and the mean absolute error was 0.18 eV (20% of the mean size) in rev-vdW-DF2, 0.33 (37%) in r²SCAN+rVV10, 0.18 (21%) in optB88-vdW and 0.27 (30%) in RPBE. These are too few for a pass.", "A lower arrangement may exist. A fragment that is no step's reactant has seldom had such a start.", "Of 161 random states and tops on covered faces, a search twice as long from another seed found one lower by over 0.1 eV for 29 (18%), by 1.12 eV at most, and only a higher one for 25. It found one for 1 of the 2 that had none.", "In 14 random cases with no spin in the narrower cells, VASP's r²SCAN+rVV10 gave the saddles' heights over their two ends within 0.008 eV of this program's on average (1.0% of their mean size), and 0.04 eV at worst."], "search": "The learned potential PET-MAD relaxed 124 starts, and then 64 changes to the lowest. Some were set aside, as one of the slab's atoms left its site (35 starts); two spectators came within bonding distance (5 starts); it bonded to a spectator (3 starts). Another learned potential relaxed the lowest again. DFT relaxed 5 of the proposed structures.", "reaction": "CH4(g) → CH* + 1.5 H2(g)", "its_energy_eV": {"covered": {"rev-vdW-DF2": 0.94, "r²SCAN+rVV10": 0.93, "optB88-vdW": 0.94, "RPBE": 1.56, "range": "0.63 eV, 58% of their mean size (0.01 eV without RPBE)", "signs": "agree"}, "clean": {"rev-vdW-DF2": 1.2, "r²SCAN+rVV10": 1.32, "optB88-vdW": 1.17, "RPBE": 1.66}}, "rise_from_the_clean_face_eV": {"rev-vdW-DF2": -0.26, "r²SCAN+rVV10": -0.38, "optB88-vdW": -0.23, "RPBE": -0.1, "range": "0.28 eV, 115% of their mean size (0.15 eV without RPBE)", "signs": "agree"}, "in_rev-vdW-DF2": {"bonded": "C to 3 Al and 1 Ti", "bonded_on_the_clean_face": "C to 3 Al and 1 Ti", "bonds_to_the_slab_Å": {"C1–Ti(s)": [2.02], "C1–Al(s)": [2.04, 2.13, 2.13]}, "own_bonds_Å": {"C1–H2": 1.11}, "bader_charge_e": -2.0, "bader_charges_e": {"C1": -2.04, "H2": 0.04}, "work_function_eV": {"the_layer_alone": 4.46, "with_it": 4.57}, "wavenumbers_cm-1": "382 472 513 542 736 2914", "to_the_nearest_spectators_Å": ["C1–N(l) 3.29", "C1–N(l) 3.29", "C1–N(l) 3.32"], "structure_Å": "C1 0.00 0.00 -0.54; H2 -0.54 0.00 0.43; Ti(s) 1.34 0.00 -2.06; Al(s) -1.41 0.01 -2.01; Al(s) 0.09 -2.11 -0.26; Al(s) 0.09 2.11 -0.26; N(l) 2.71 -1.42 -1.76; N(l) 2.71 1.42 -1.76; N(l) -2.76 1.41 -1.74"}, "notes_on_the_results": {"doubts": ["CH*, with the layer, moves an atom of the slab by about 0.88 Å, so it doesn't simply lie on the face as that was cut."]}, "run_times": ["a search for a fragment's layers with the learned potential PET-MAD (108 atoms): 5,026 s on 16 vCPUs (AMD EPYC).", "anneals by molecular dynamics, and relaxations with a learned potential, and not DFT (99 atoms): 85 s on one shared H100.", "relaxations with a learned potential, and not DFT, 2 runs (99 to 101 atoms): 1 to 2 s each on one shared H100.", "rev-vdW-DF2 relaxation of a slab in our DFT code, 10 runs (99 to 101 atoms): 67 to 207 s each on 16 vCPUs (AMD EPYC, Intel Xeon).", "rev-vdW-DF2 single point on a slab in our DFT code, with a search for lower electronic states, 3 runs (99 to 101 atoms): 50 to 535 s each on 16 vCPUs (AMD EPYC, Intel Xeon).", "a search for a fragment's poses with the learned potential PET-MAD (86 atoms): 122 s on 16 vCPUs (Intel Xeon).", "a search for a fragment's poses among spectators with the learned potential PET-MAD (101 atoms): 931 s on 16 vCPUs (AMD EPYC).", "r²SCAN+rVV10 single point on a slab in our DFT code, with a search for lower electronic states, 2 runs (99 to 101 atoms): 160 to 212 s each on 16 vCPUs (AMD EPYC).", "optB88-vdW single point on a slab in our DFT code, with a search for lower electronic states, 2 runs (99 to 101 atoms): 60 to 109 s each on 16 vCPUs (AMD EPYC, Intel Xeon).", "RPBE single point on a slab in our DFT code, with a search for lower electronic states, 2 runs (99 to 101 atoms): 29 to 39 s each on 16 vCPUs (AMD EPYC).", "rev-vdW-DF2 force constants of an adsorbate by finite differences in our DFT code (101 atoms): 328 s on 16 vCPUs (Intel Xeon)."]}